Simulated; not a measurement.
{"formula": "La3Rh3Bi4", "space_group": "I-43d", "property": "orbital make-up of the electronic states", "method": {"name": "r²SCAN+rVV10, with Löwdin's projections of the states", "program": "our DFT code", "known_error": "In our tests on 61 crystals, our DFT code and VASP agreed within 0.05 eV on a centre and 1 point on a share nine times in ten, but another choice of orbitals often changes a share by 10 to 60% of itself, and typically moves a centre by 0.1 eV, or by 0.3 for an early metal's d and 0.7 for a metal's p."}, "notes": ["Our DFT code projects the states on free atoms' orbitals, made orthogonal by Löwdin's method, and our own script averages over energy, so counts and shares are approximate.", "A shell's centre is the mean energy of the middle 80% of its filled states, over all its element's atoms, and its marks are the means around their 10% and 90% points. Its count includes its share of the bonds, so a formally empty shell has one too.", "Energies are from the Fermi level, and states are counted down to −12 eV, or −17 for La 5d, Bi 6s and Bi 6p. A shell may have gaps between its marks, so its centre is a mean and needn't be a level. Weight in a distant band can pull a mark far out, and the centre too.", "Densities of states are of both spins, and are converged to about 5%, except beside narrow peaks and in dips. Those at the Fermi level are averaged over about 0.1 eV, so beside a steep edge they take in its tail.", "The rest of the states lies in shells that aren't named, such as most elements' outer s, or in no orbital, as between the atoms. Most metals' empty p shells aren't projected on, so their neighbours' counts and shares take in part of that weight.", "The d shell of La is wide enough to take in part of the neighbours' states, so its weight in the filled states and at the Fermi level can be too high.", "The f shell of La is empty in the free atom, so its count is mixed in from other states, and its weight in the filled states and at the Fermi level depends much on the projection.", "These states are calculated without spin–orbit coupling, which would split Bi 6p."], "structure": {"cell": {"a": 10.079}, "sites": [["La", "12a", 0.375, 0, 0.25], ["Rh", "12b", 0.875, 0, 0.25], ["Bi", "16c", 0.0791, 0.0791, 0.0791]], "relaxed_in": "r²SCAN+rVV10", "starting_structure": "a calculated one from the Alexandria database"}, "values": {"filled_shells": {"La 5d": {"electrons_per_atom": 2.1, "centre_eV": -2.23, "lower_mark_eV": null, "upper_mark_eV": -0.3}, "La 4f": {"electrons_per_atom": 0.2, "centre_eV": -1.66, "lower_mark_eV": -3.8, "upper_mark_eV": -0.2}, "Rh 4d": {"electrons_per_atom": 8.4, "centre_eV": -2.17, "lower_mark_eV": -3.6, "upper_mark_eV": -0.8}, "Bi 6s": {"electrons_per_atom": 1.6, "centre_eV": -10.97, "lower_mark_eV": -11.4, "upper_mark_eV": -8.0}, "Bi 6p": {"electrons_per_atom": 3.3, "centre_eV": -2.7, "lower_mark_eV": -4.3, "upper_mark_eV": -0.5}}, "states_at_the_fermi_level_per_eV_per_atom": 0.73, "mean_states_per_eV_per_atom_in_ranges_from_the_fermi_level": {"−1.5 to 0 eV": 0.84, "−0.3 to 0 eV": 0.95, "0 to 0.3 eV": 1.08, "0 to 1.5 eV": 0.4}, "shares_at_the_fermi_level_percent": {"Bi 6p": 34, "Rh 4d": 32, "La 5d": 25, "La 4f": 4, "Bi 6s": 1, "the rest": 5}, "states_at_the_fermi_level_per_eV_per_atom_of_its_element": {"La 5d": 0.6, "La 4f": 0.091, "Rh 4d": 0.77, "Bi 6s": 0.02, "Bi 6p": 0.62}}, "ground_state": {"method": "r²SCAN+rVV10", "program": "our DFT code", "energy_above_hull_meV_per_atom": 22, "magnetic_order": "none"}, "notes_on_the_results": {"notes": ["Part of La 5d lies far down, among the s bands, which pull its lower mark down to −7.2 eV, so that isn't given as a value.", "Within 1.5 eV of the Fermi level the density of states, per eV and atom and averaged over about 0.1 eV, is highest (1.22) at +0.15 eV. It stays above half of that from −0.68 to +0.38 eV. Within 1.5 eV of the Fermi level it is lowest (0.000) at +1.25 eV."]}, "run_times": {"this_property": ["Our DFT code, r²SCAN+rVV10 single point with density of states (20 atoms, 5×5×5 k-mesh, 9×9×9 k-mesh for the density of states): 93 s on 16 vCPUs (Intel Xeon)."]}}